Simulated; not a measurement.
{"formula": "BiNiB3O7", "space_group": "Aem2", "property": "dielectric response", "method": {"name": "r²SCAN+U (U = 2.4 eV on Ni) finite displacements for the vibrations and the Born charges, by forces and Berry phases, and HSE06 perturbation theory for the electronic permittivity, at 0 K, in its magnetic order", "program": "dft", "known_error": "In our tests of this method on magnetic insulators in which HSE06 gave a value, most of them with a U, the electronic permittivity was typically 5% from the measured one (12 crystals, whose mean errors reached 10%), and the static one typically 7% (15, many measured at room temperature, whose mean errors reached 21%)."}, "notes": ["r²SCAN can greatly overstate the polar distortion of a salt of Pb or Bi, and the frequencies and the static permittivity may then be well off.", "The indices and the reflectance, at normal incidence, hold well below the gap and above the vibrations, and the polarisability is by Clausius and Mossotti's relation. A single permittivity is a mean over directions, and the single index and the reflectance follow from the mean electronic permittivity. The principal indices are listed lowest first, and the birefringence is their spread.", "Tensors have x along a and y in the plane of a and b, and a Born tensor is that of the atom at its site's listed position, with a row for each direction of the field. An element's sites are numbered in the structure's order.", "The listed frequencies are harmonic, at Γ and transverse, with each degenerate set given once. Stability away from Γ wasn't calculated.", "The static permittivity is for a cell that keeps its shape, so it leaves out any part from a piezoelectric strain.", "The values leave out spin–orbit coupling.", "The remaining notes are on the crystal's structure and ground state.", "In our tests on oxides of divalent Mn or Ni, the gap in r²SCAN with a U was mostly too narrow, by up to 1.8 eV.", "With spin–orbit coupling a gap in r²SCAN+U is usually too narrow, so it needn't be nearer the real one than the gap without.", "r²SCAN+U can choose the wrong magnetic order, or give one to a crystal that really has none."], "caution": "Some of these results are doubtful; see the notes after them.", "structure": {"cell": {"a": 4.601, "b": 11.88, "c": 8.082}, "sites": [["Bi", "4c", 0.0448, 0.25, 0], ["Ni", "4a", 0, 0, 0.2003], ["B", "4b", 0.5, 0, 0.4455], ["B", "8d", 0.451, 0.1339, 0.6937], ["O", "4c", 0.3201, 0.25, 0.6858], ["O", "8d", 0.2417, 0.1389, 0.1899], ["O", "8d", 0.3114, 0.0729, 0.5497], ["O", "8d", 0.3224, 0.0767, 0.8427]], "relaxed_in": "r²SCAN+U (U = 2.4 eV on Ni)", "starting_structure": "a guess, made by putting other elements into another crystal's structure, and relaxing or resizing it with learned potentials"}, "values": {"static_permittivity": 12.2, "electronic_permittivity": 3.91, "ionic_permittivity": 8.26, "refractive_index": 1.98, "principal_refractive_indices": [1.945, 1.99, 1.995], "birefringence": 0.05, "reflectance_below_the_gap": 0.108, "electronic_polarisability_Å3_per_formula_unit": 13.0, "static_permittivity_tensor": [[10.8, 0, 0], [0, 14.5, 0], [0, 0, 11.2]], "electronic_permittivity_tensor": [[3.96, 0, 0], [0, 3.98, 0], [0, 0, 3.78]], "born_charges_e": [{"site": "Bi", "mean": 4.33, "tensor": [[3.79, 0, -0.2], [0, 4.49, 0], [-0.23, 0, 4.71]]}, {"site": "Ni", "mean": 2.05, "tensor": [[2.34, -0.16, 0], [-0.1, 2.27, 0], [0, 0, 1.55]]}, {"site": "B1", "mean": 2.79, "tensor": [[2.66, -0.06, 0], [-0.02, 2.91, 0], [0, 0, 2.8]]}, {"site": "B2", "mean": 2.52, "tensor": [[3.09, -0.15, 0.01], [0.3, 2.31, 0], [-0.29, -0.22, 2.16]]}, {"site": "O1", "mean": -2.09, "tensor": [[-2.12, 0, -0.43], [0, -2.35, 0], [-0.36, 0, -1.82]]}, {"site": "O2", "mean": -2.01, "tensor": [[-2.58, 0.18, -0.26], [0.31, -1.83, 0.44], [-0.34, 0.34, -1.62]]}, {"site": "O3", "mean": -2.01, "tensor": [[-2.02, 0.38, 0.18], [0.32, -2.1, -0.42], [0.2, -0.46, -1.92]]}, {"site": "O4", "mean": -2.04, "tensor": [[-1.83, 0.32, -0.11], [0.18, -2.05, 0.35], [0.02, 0.28, -2.24]]}], "infrared_active_frequencies_cm-1": [87, 99, 124, 124, 132, 185, 219, 221, 239, 241, 282, 288, 309, 317, 347, 348, 366, 372, 382, 419, 427, 437, 491, 524, 542, 550, 567, 577, 608, 623, 623, 649, 669, 715, 732, 776, 777, 789, 794, 797, 797, 812, 843, 907, 938, 946, 952, 983, 1000, 1006, 1066, 1090, 1129], "permittivity_that_each_adds": [0.02, 0.01, 0.96, 2.36, 0.9, 0.02, 0.02, 0.68, 0.05, 0.01, 0.08, 0.06, 0.03, 0.55, 0.12, 0.0, 0.01, 0.05, 0.01, 0.04, 0.0, 0.09, 0.0, 0.03, 0.03, 0.01, 0.03, 0.0, 0.0, 0.07, 0.11, 0.01, 0.04, 0.24, 0.0, 0.1, 0.62, 0.05, 0.0, 0.0, 0.0, 0.29, 0.0, 0.01, 0.0, 0.0, 0.02, 0.01, 0.04, 0.01, 0.0, 0.0, 0.44], "other_optical_frequencies_cm-1": [76, 203, 300, 353, 414, 460, 485, 570, 620, 722, 729, 785, 803, 991, 1048, 1077], "highest_polar_longitudinal_frequency_cm-1": 1316}, "ground_state": {"method": "r²SCAN+U", "program": "dft", "energy_above_hull_meV_per_atom": 0, "magnetic_order": "antiferromagnetic"}, "notes_on_the_results": {"notes": ["Those differ slightly, which adds to the error of any difference between the runs, and can by itself fail a check.", "Perturbation theory here doesn't take r²SCAN with spin, so the electronic permittivity is HSE06's, on the same structure. The field's k-mesh was a little too coarse. So HSE06's response is corrected by half of the change that PBEsol+U shows from that mesh to a converged one, since HSE06's electronic permittivity changed by about that share in our tests. Uncorrected, the mean electronic permittivity is 3.88.", "Of the 8.26 that the ions add to the mean permittivity, 2.36 comes from the vibration at 124 cm⁻¹ (kinetic energy 45% Bi, 38% O and 11% B), 0.96 from that at 124 cm⁻¹ (43% Bi, 31% O and 21% Ni) and 0.90 from that at 132 cm⁻¹ (45% Bi, 30% Ni and 19% O). The polar vibrations' mean frequency, weighted by what each adds and taken over inverse squares, is 166 cm⁻¹.", "The lowest optical vibration's kinetic energy is 95% Bi, and the highest one's 79% B and 21% O.", "For comparison, the crystal was relaxed again and calculated wholly in PBEsol, with a U of 6.2 eV on Ni. Its volume there is 0.6% smaller. Its gap on the k-mesh is then 2.73 eV. That gives a mean electronic permittivity of 4.43 and a static one of 13.4, with the lowest vibration at 73 cm⁻¹. That relaxation, and any run in PBEsol with phonons or Berry phases, count in this record's times, but not in its values.", "The remaining notes are on the crystal's structure and ground state.", "The ground state's band edges weren't searched for again with spin–orbit coupling, so its gap with that may be too wide."]}, "run_times": {"this_property": ["r²SCAN+U finite-difference Γ-point phonons with their ground state (48 atoms, 3×3×3 k-mesh, spin-polarised): 13 min on 16 vCPUs (AMD EPYC).", "r²SCAN+U single point with Berry-phase polarisation, 39 runs (48 atoms, 3×3×3 k-mesh, spin-polarised): 18 to 39 s each on 16 vCPUs (AMD EPYC), summing to 21 min.", "HSE06 single point (48 atoms, 8 k-points, spin-polarised): 47 s on 16 vCPUs (AMD EPYC).", "HSE06 DFPT permittivity and Born charges with their ground state (48 atoms, 8 k-points, spin-polarised): 41 min on 32 vCPUs (AMD EPYC).", "PBEsol+U single point (48 atoms, 3×3×3 k-mesh, spin-polarised): 33 s on 4 vCPUs (AMD EPYC).", "PBEsol+U single point, 2 runs (48 atoms, 96 k-points, spin-polarised): 36 to 42 s each on 16 vCPUs (AMD EPYC).", "PBEsol+U single point with band energies, 6 runs (48 atoms, 96 k-points, spin-polarised): from 45 s (bands at 20 k-points) to 89 s (bands at 56 k-points) on 16 vCPUs (AMD EPYC), summing to 6.2 min.", "PBEsol+U DFPT permittivity and Born charges with their ground state (48 atoms, 8 k-points, spin-polarised): 4.2 min on 16 vCPUs (AMD EPYC).", "PBEsol+U DFPT permittivity and Born charges with their ground state (48 atoms, 45 k-points, further k-points of its own for the field's response, spin-polarised): 1.9 min on 16 vCPUs (AMD EPYC).", "PBEsol+U relaxation (48 atoms, 3×3×3 k-mesh, spin-polarised, 6 steps): 23 s on 16 vCPUs (AMD EPYC).", "PBEsol+U DFPT Γ-point phonons, permittivity and Born charges with their ground state (48 atoms, 45 k-points, further k-points of its own for the field's response, spin-polarised): 12 min on 16 vCPUs (AMD EPYC).", "Together these used 38 vCPU-hours."]}}